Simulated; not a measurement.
{"series": "XPS lines: interstitial H beside site 63 in a stack of Si₃N₄ on the polar faces of Al₀.₂₅Ga₀.₇₅N, and in stacks of the same bonding, by the channel's share of Al", "what_changes": "the channel's share of Al. The atom with the hole differs too, as each member says", "about": "These values are gathered from the members' own records, and the series may have further members that aren't given here. A pair of members is compared in the methods that have both. The methods disagree on it if two put it in opposite orders, each by more than any stated margin, and it's otherwise too close to tell if one is within that margin. Signs are counted likewise. A percentage is null where the mean size is within the margin. Agreement between methods doesn't show that they're right.", "quantities": [{"quantity": "the change that the defect makes in an atom's N 1s binding energy, in eV, with the defect in charge −1", "methods_and_checks": [{"for": ["0%: interstitial H, 4.6 Å into the GaN from interface 2: N45, 2.4 Å from the defect's centre, with bonds to four Ga", "0%: interstitial H, 4.6 Å into the GaN from interface 2: N75, 2.3 Å from the defect's centre, with bonds to four Ga"], "about": "XPS binding energies by ΔSCF in VASP 6.6.1, with plane waves to 420 eV and PAW potentials, in the screened hybrid HSE06, the meta-GGA r²SCAN and the GGA PBEsol, each self-consistent. A binding energy is the total energy with one core electron taken from one atom, less the ground state's, with the atoms held. The valence electrons relax about the hole. The hole is spherical and has no spin, and the other core electrons are frozen, so there are no multiplets, spin–orbit splittings, satellites or widths. The structures were relaxed beforehand in our DFT code's HSE06. The runs have the one k-point (¼, ¼, ¼). The electron leaves the cell, and the hole's periodic images are removed by this study's own solution of Komsa and Pasquarello's model, with the layers' calculated optical permittivities. That leaves a lone hole at its nearest interface, with the thick layer on each side going on for ever, and with any layer of under 8.5 Å between them as it is. No layer has free carriers. The defect has the lowest form that a search found near its site, from starts that were built by rule or proposed by learned potentials. It's named as it was built, and its bonds show what it became. Only a few of the added and near atoms have a hole. Most near ones were picked for a bond to an added atom or for the largest change of their potential in our DFT code, so they aren't typical. Each charge has the spin that a search for lower electronic states found in our DFT code, and keeps it with the hole. Of the charges that stayed at the defect, those given are up to three that HSE06 has lowest as the Fermi level crosses the gap of GaN, with the one at its top, and the neutral one of a bare O vacancy. None under −4 was tried, and those over +4 only for some impurities and added protons. The defect's own images are removed by that model too, with static permittivities, and its cell is lined up with the clean stack at the far atoms. Each binding energy is calculated as a difference from the same line in a gas, and put on an absolute scale by the measured N 1s at 405.56 eV in NH₃ (as given in Huang, J. Chem. Theory Comput., 20, 7990, 2024). A shift uses no measured value. The valence edge of GaN is its bulk's, at the layer's middle in the clean stack, in each functional's own bands, and a crystal's includes spin–orbit coupling. Its distance from this cell's last filled level is our DFT code's, with r²SCAN's for PBEsol. A measurement from the Fermi level is higher by that level's height over the edge. Against measurements, this study's HSE06 values (r²SCAN's at metals) were off on average by 0.32 eV (28.4%) in 55 shifts of atoms at interfaces or defects (with the right sign in 50 of the 51 of 0.3 eV or more), 0.33 eV (12.1%) in 16 shifts between layers (with the right sign in 16 of the 16 of 0.3 eV or more) and 0.42 eV (42% of a typical shift of 1 eV) in 38 lines counted from another element's or from a metal's Fermi level. Our marks are 25% with nine right signs in ten for each of the first two groups, and 0.5 eV for the third. By those, the first misses. Without GeO₂'s values, whose miss led us to change Ge's PAW file, the first group was 0.29 eV (26.6%) off, and the first misses. 49 more measured values have no calculated one. A measured peak's assignment to a bonding is itself often inferred, and some were measured on another shell, as Ga's and Ge's 3d. As a test of the frozen core, HSE06's shifts between gas molecules were set against all-electron ΔSCF in PySCF: N 1s was, on average over 5 shifts, 0.07 eV (2%) off. Each value is one atom's, in one small model, and atoms of one bonding differ by a few tenths of an eV in a glass. The core is frozen but for the hole."}, {"for": ["25%: interstitial H, 4.6 Å into the Al₀.₂₅Ga₀.₇₅N from interface 2: N65, 2.3 Å from the defect's centre, with bonds to two Al and two Ga"], "about": "XPS binding energies by ΔSCF in VASP 6.6.1, with plane waves to 420 eV and PAW potentials, in the screened hybrid HSE06, the meta-GGA r²SCAN and the GGA PBEsol, each self-consistent. A binding energy is the total energy with one core electron taken from one atom, less the ground state's, with the atoms held. The valence electrons relax about the hole. The hole is spherical and has no spin, and the other core electrons are frozen, so there are no multiplets, spin–orbit splittings, satellites or widths. The structures were relaxed beforehand in our DFT code's HSE06. The runs have the one k-point (¼, ¼, ¼). The electron leaves the cell, and the hole's periodic images are removed by this study's own solution of Komsa and Pasquarello's model, with the layers' calculated optical permittivities. That leaves a lone hole at its nearest interface, with the thick layer on each side going on for ever, and with any layer of under 8.5 Å between them as it is. No layer has free carriers. The defect has the lowest form that a search found near its site, from starts that were built by rule or proposed by learned potentials. It's named as it was built, and its bonds show what it became. Only a few of the added and near atoms have a hole. Most near ones were picked for a bond to an added atom or for the largest change of their potential in our DFT code, so they aren't typical. Each charge has the spin that a search for lower electronic states found in our DFT code, and keeps it with the hole. Of the charges that stayed at the defect, those given are up to three that HSE06 has lowest as the Fermi level crosses the gap of Al₀.₂₅Ga₀.₇₅N, with the one at its top, and the neutral one of a bare O vacancy. None under −4 was tried, and those over +4 only for some impurities and added protons. The defect's own images are removed by that model too, with static permittivities, and its cell is lined up with the clean stack at the far atoms. Each binding energy is calculated as a difference from the same line in a gas, and put on an absolute scale by the measured N 1s at 405.56 eV in NH₃ (as given in Huang, J. Chem. Theory Comput., 20, 7990, 2024). A shift uses no measured value. The valence edge of Al₀.₂₅Ga₀.₇₅N is its bulk's, at the layer's middle in the clean stack, in each functional's own bands, and a crystal's includes spin–orbit coupling. Its distance from this cell's last filled level is our DFT code's, with r²SCAN's for PBEsol. A measurement from the Fermi level is higher by that level's height over the edge. Against measurements, this study's HSE06 values (r²SCAN's at metals) were off on average by 0.32 eV (28.4%) in 55 shifts of atoms at interfaces or defects (with the right sign in 50 of the 51 of 0.3 eV or more), 0.33 eV (12.1%) in 16 shifts between layers (with the right sign in 16 of the 16 of 0.3 eV or more) and 0.42 eV (42% of a typical shift of 1 eV) in 38 lines counted from another element's or from a metal's Fermi level. Our marks are 25% with nine right signs in ten for each of the first two groups, and 0.5 eV for the third. By those, the first misses. Without GeO₂'s values, whose miss led us to change Ge's PAW file, the first group was 0.29 eV (26.6%) off, and the first misses. 49 more measured values have no calculated one. A measured peak's assignment to a bonding is itself often inferred, and some were measured on another shell, as Ga's and Ge's 3d. As a test of the frozen core, HSE06's shifts between gas molecules were set against all-electron ΔSCF in PySCF: N 1s was, on average over 5 shifts, 0.07 eV (2%) off. Each value is one atom's, in one small model, and atoms of one bonding differ by a few tenths of an eV in a glass. The core is frozen but for the hole."}], "members": [{"member": "0%: interstitial H, 4.6 Å into the GaN from interface 2: N45, 2.4 Å from the defect's centre, with bonds to four Ga", "HSE06": -0.89, "r²SCAN": -0.86, "PBEsol": -0.82}, {"member": "0%: interstitial H, 4.6 Å into the GaN from interface 2: N75, 2.3 Å from the defect's centre, with bonds to four Ga", "HSE06": -0.72, "r²SCAN": -0.69, "PBEsol": -0.65}, {"member": "25%: interstitial H, 4.6 Å into the Al₀.₂₅Ga₀.₇₅N from interface 2: N65, 2.3 Å from the defect's centre, with bonds to two Al and two Ga", "HSE06": -0.57, "r²SCAN": -0.55, "PBEsol": -0.51}], "agreement": {"margin": 0.1, "all methods": {"on_each_member's_sign": {"agree": 3, "disagree": 0}, "on_each_pair's_order": {"agree": 3, "disagree": 0}}, "r²SCAN against HSE06": {"on_each_member's_sign": {"agree": 3, "disagree": 0}, "on_each_pair's_order": {"agree": 3, "disagree": 0}, "mean_difference": 0.0267, "mean_absolute_difference_as_percent_of_the_mean_size": 3.7, "mean_absolute_difference_in_changes_between_members_as_percent_of_their_mean_size": 3.1}, "PBEsol against HSE06": {"on_each_member's_sign": {"agree": 3, "disagree": 0}, "on_each_pair's_order": {"agree": 3, "disagree": 0}, "mean_difference": 0.0667, "mean_absolute_difference_as_percent_of_the_mean_size": 9.2, "mean_absolute_difference_in_changes_between_members_as_percent_of_their_mean_size": 3.1}}}, {"quantity": "the change that the defect makes in an atom's N 1s binding energy, in eV, with the defect in charge +1", "methods_and_checks": [{"for": ["0%: interstitial H, 5.2 Å into the GaN from interface 2: N45, 2.9 Å from the defect's centre, with bonds to four Ga", "0%: interstitial H, 5.2 Å into the GaN from interface 2: N75, bonded to the added H, with bonds to three Ga and one H"], "about": "XPS binding energies by ΔSCF in VASP 6.6.1, with plane waves to 420 eV and PAW potentials, in the screened hybrid HSE06, the meta-GGA r²SCAN and the GGA PBEsol, each self-consistent. A binding energy is the total energy with one core electron taken from one atom, less the ground state's, with the atoms held. The valence electrons relax about the hole. The hole is spherical and has no spin, and the other core electrons are frozen, so there are no multiplets, spin–orbit splittings, satellites or widths. The structures were relaxed beforehand in our DFT code's HSE06. The runs have the one k-point (¼, ¼, ¼). The electron leaves the cell, and the hole's periodic images are removed by this study's own solution of Komsa and Pasquarello's model, with the layers' calculated optical permittivities. That leaves a lone hole at its nearest interface, with the thick layer on each side going on for ever, and with any layer of under 8.5 Å between them as it is. No layer has free carriers. The defect has the lowest form that a search found near its site, from starts that were built by rule or proposed by learned potentials. It's named as it was built, and its bonds show what it became. Only a few of the added and near atoms have a hole. Most near ones were picked for a bond to an added atom or for the largest change of their potential in our DFT code, so they aren't typical. Each charge has the spin that a search for lower electronic states found in our DFT code, and keeps it with the hole. Of the charges that stayed at the defect, those given are up to three that HSE06 has lowest as the Fermi level crosses the gap of GaN, with the one at its top, and the neutral one of a bare O vacancy. None under −4 was tried, and those over +4 only for some impurities and added protons. The defect's own images are removed by that model too, with static permittivities, and its cell is lined up with the clean stack at the far atoms. Each binding energy is calculated as a difference from the same line in a gas, and put on an absolute scale by the measured N 1s at 405.56 eV in NH₃ (as given in Huang, J. Chem. Theory Comput., 20, 7990, 2024). A shift uses no measured value. The valence edge of GaN is its bulk's, at the layer's middle in the clean stack, in each functional's own bands, and a crystal's includes spin–orbit coupling. Its distance from this cell's last filled level is our DFT code's, with r²SCAN's for PBEsol. A measurement from the Fermi level is higher by that level's height over the edge. Against measurements, this study's HSE06 values (r²SCAN's at metals) were off on average by 0.32 eV (28.4%) in 55 shifts of atoms at interfaces or defects (with the right sign in 50 of the 51 of 0.3 eV or more), 0.33 eV (12.1%) in 16 shifts between layers (with the right sign in 16 of the 16 of 0.3 eV or more) and 0.42 eV (42% of a typical shift of 1 eV) in 38 lines counted from another element's or from a metal's Fermi level. Our marks are 25% with nine right signs in ten for each of the first two groups, and 0.5 eV for the third. By those, the first misses. Without GeO₂'s values, whose miss led us to change Ge's PAW file, the first group was 0.29 eV (26.6%) off, and the first misses. 49 more measured values have no calculated one. A measured peak's assignment to a bonding is itself often inferred, and some were measured on another shell, as Ga's and Ge's 3d. As a test of the frozen core, HSE06's shifts between gas molecules were set against all-electron ΔSCF in PySCF: N 1s was, on average over 5 shifts, 0.07 eV (2%) off. Each value is one atom's, in one small model, and atoms of one bonding differ by a few tenths of an eV in a glass. The core is frozen but for the hole."}, {"for": ["25%: interstitial H, 5.1 Å into the Al₀.₂₅Ga₀.₇₅N from interface 2: N65, bonded to the added H, with bonds to two Ga, one Al and one H"], "about": "XPS binding energies by ΔSCF in VASP 6.6.1, with plane waves to 420 eV and PAW potentials, in the screened hybrid HSE06, the meta-GGA r²SCAN and the GGA PBEsol, each self-consistent. A binding energy is the total energy with one core electron taken from one atom, less the ground state's, with the atoms held. The valence electrons relax about the hole. The hole is spherical and has no spin, and the other core electrons are frozen, so there are no multiplets, spin–orbit splittings, satellites or widths. The structures were relaxed beforehand in our DFT code's HSE06. The runs have the one k-point (¼, ¼, ¼). The electron leaves the cell, and the hole's periodic images are removed by this study's own solution of Komsa and Pasquarello's model, with the layers' calculated optical permittivities. That leaves a lone hole at its nearest interface, with the thick layer on each side going on for ever, and with any layer of under 8.5 Å between them as it is. No layer has free carriers. The defect has the lowest form that a search found near its site, from starts that were built by rule or proposed by learned potentials. It's named as it was built, and its bonds show what it became. Only a few of the added and near atoms have a hole. Most near ones were picked for a bond to an added atom or for the largest change of their potential in our DFT code, so they aren't typical. Each charge has the spin that a search for lower electronic states found in our DFT code, and keeps it with the hole. Of the charges that stayed at the defect, those given are up to three that HSE06 has lowest as the Fermi level crosses the gap of Al₀.₂₅Ga₀.₇₅N, with the one at its top, and the neutral one of a bare O vacancy. None under −4 was tried, and those over +4 only for some impurities and added protons. The defect's own images are removed by that model too, with static permittivities, and its cell is lined up with the clean stack at the far atoms. Each binding energy is calculated as a difference from the same line in a gas, and put on an absolute scale by the measured N 1s at 405.56 eV in NH₃ (as given in Huang, J. Chem. Theory Comput., 20, 7990, 2024). A shift uses no measured value. The valence edge of Al₀.₂₅Ga₀.₇₅N is its bulk's, at the layer's middle in the clean stack, in each functional's own bands, and a crystal's includes spin–orbit coupling. Its distance from this cell's last filled level is our DFT code's, with r²SCAN's for PBEsol. A measurement from the Fermi level is higher by that level's height over the edge. Against measurements, this study's HSE06 values (r²SCAN's at metals) were off on average by 0.32 eV (28.4%) in 55 shifts of atoms at interfaces or defects (with the right sign in 50 of the 51 of 0.3 eV or more), 0.33 eV (12.1%) in 16 shifts between layers (with the right sign in 16 of the 16 of 0.3 eV or more) and 0.42 eV (42% of a typical shift of 1 eV) in 38 lines counted from another element's or from a metal's Fermi level. Our marks are 25% with nine right signs in ten for each of the first two groups, and 0.5 eV for the third. By those, the first misses. Without GeO₂'s values, whose miss led us to change Ge's PAW file, the first group was 0.29 eV (26.6%) off, and the first misses. 49 more measured values have no calculated one. A measured peak's assignment to a bonding is itself often inferred, and some were measured on another shell, as Ga's and Ge's 3d. As a test of the frozen core, HSE06's shifts between gas molecules were set against all-electron ΔSCF in PySCF: N 1s was, on average over 5 shifts, 0.07 eV (2%) off. Each value is one atom's, in one small model, and atoms of one bonding differ by a few tenths of an eV in a glass. The core is frozen but for the hole."}], "members": [{"member": "0%: interstitial H, 5.2 Å into the GaN from interface 2: N45, 2.9 Å from the defect's centre, with bonds to four Ga", "HSE06": 0.7, "r²SCAN": 0.67, "PBEsol": 0.63}, {"member": "0%: interstitial H, 5.2 Å into the GaN from interface 2: N75, bonded to the added H, with bonds to three Ga and one H", "HSE06": 1.31, "r²SCAN": 1.29, "PBEsol": 1.12}, {"member": "25%: interstitial H, 5.1 Å into the Al₀.₂₅Ga₀.₇₅N from interface 2: N65, bonded to the added H, with bonds to two Ga, one Al and one H", "HSE06": 1.38, "r²SCAN": 1.39, "PBEsol": 1.24}], "agreement": {"margin": 0.1, "all methods": {"on_each_member's_sign": {"agree": 3, "disagree": 0}, "on_each_pair's_order": {"agree": 2, "disagree": 0, "too_close_to_tell": 1}}, "r²SCAN against HSE06": {"on_each_member's_sign": {"agree": 3, "disagree": 0}, "on_each_pair's_order": {"agree": 2, "disagree": 0, "too_close_to_tell": 1}, "mean_difference": -0.0133, "mean_absolute_difference_as_percent_of_the_mean_size": 1.8, "mean_absolute_difference_in_changes_between_members_as_percent_of_their_mean_size": 5.9}, "PBEsol against HSE06": {"on_each_member's_sign": {"agree": 3, "disagree": 0}, "on_each_pair's_order": {"agree": 2, "disagree": 0, "too_close_to_tell": 1}, "mean_difference": -0.133, "mean_absolute_difference_as_percent_of_the_mean_size": 11.8, "mean_absolute_difference_in_changes_between_members_as_percent_of_their_mean_size": 17.6}}}]}